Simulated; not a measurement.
{"film": "amorphous In–Ga oxide (In:Ga = 1:2)", "defect": "an oxygen vacancy", "method": "Plane-wave PAW DFT in VASP 6.6.1, with the potentials In_d, Ga_d_GW, Zn, O and H, at 450 eV, in a periodic amorphous cell of about 72 metal atoms, made self-consistent at the one k-point (¼, ¼, ¼). Each run begins with a rough one in PBEsol, which in a charged cell gives a BRMIX warning, as it starts from neutral atoms. Every run is a single point at a structure that r²SCAN relaxed in our DFT code, in a cell that a learned potential had quenched. A defect's structure is a minimum from a search about one site. It needn't be the lowest there, nor its charge the stable one. The cell has one defect for about 100 O, and a uniform background cancels any charge. Its O are matched to the perfect film's by the least movement, which also names any vacant site, and a distance from the defect is from the nearest of that site and its H. The O K edge is the absorption of X-rays by one O's 1s electron, in the dipole approximation, as the mean of three polarisations. The cell is made self-consistent, without spin, with a whole 1s electron or half of one taken from that O and from the cell, in the meta-GGA r²SCAN or LAK. With that density held, the empty levels are found at four special k-points. A line's energy is its level, plus the cost in total energy of the whole hole in the same functional, plus one constant for each method, which puts crystalline ZnO's highest peak at 537.6 eV, the median of seven published spectra, which span 1.1 eV. Lines are Gaussians, 1 eV wide at half height, and there are no vibrations or excitations of a second electron. Everything is for 528 to 548 eV. The edge is where the cross-section first reaches 0.25 Mb, the mean energy is weighted by it, and a peak is a maximum that stands out by 3% of the highest. An initial-state shift is the depth of r²SCAN's 1s level with no hole, less the mean in the perfect cell. For that, the levels of the half of the atoms that lie furthest from the defect are aligned with the perfect cell's. The O is the hydroxyl's, or at a vacancy the one within 4 Å whose level the vacancy changes most, up or down. It's compared with the O at the same site of the perfect film. A film's spectrum would be the mean over all its O. The initial-state shifts aren't corrected for the charged defect's periodic images or background. In, Ga and Zn count as bonded to O within 2.65, 2.35 and 2.5 Å, and to H within 2.45, 2.2 and 2.25, and H to O within 1.3.", "film's_making": "The film is modelled by 8 cubic, periodic and stoichiometric cells of 180 atoms, with no surface and no hydrogen of their own. A learned potential cooled each from a melt, at 10 K/ps from 1,900 to 700 K, at no pressure. r²SCAN relaxed the cells to zero pressure, though a cube keeps a shear stress of about 1 GPa, and aged them: it put a vacancy (neutral, and +2) or a proton at each O, or a hydride beside each metal atom, relaxed, undid that and relaxed again, and kept any form that was over 0.04 eV lower with no O–O or metal–metal bond. A wider search can still find lower ones. A sputtered or ALD film isn't made so, and its structure may differ.", "known_errors": "At three sites in r²SCAN with a whole hole, a 3×3×3 mesh in place of the four k-points changed the cross-section by 1% on average, and moved the edge and peaks by at most 0.1 eV, though a faint peak can come or go. No larger cell was tried, and no second code has repeated a spectrum.", "lab_check": "Six measured peaks of crystalline β-Ga₂O₃, In₂O₃ and Mg(OH)₂ were compared with our nearest ones. On the scale that we had fixed beforehand, from the highest peaks of ZnO and MgO, r²SCAN's with a whole hole were 1.0 eV off on average, or 30% of the peaks' spacing, which misses our bar of 15%. That matched different peaks of MgO, so after seeing the spectra we set the scale here on ZnO alone. On it the miss is 0.5 eV (15%) with a whole hole in either functional, which is no fresh test. Half a hole does as well on the oxides, but gives no separate first peak in the hydroxide. The heights weren't checked, and we found no measured spectrum of a film like these or of a defect.", "series": "O K edges: oxygen vacancies in amorphous In–Ga oxide (In:Ga = 1:2)", "cell": {"name": "cell 8, site 115", "atoms_with_no_defect": "In24 Ga48 O108", "side_Å": 13.18, "film's_density_g/cm³": 5.82}, "charge": "+2", "metals_about_the_vacant_site_in_the_perfect_film": "In2Ga", "atoms_within_4_Å_of_the_defect_or_described_below,_by_their_numbers_in_this_cell,_xyz_in_Å": "the vacant site: 0.00 0.00 0.00; In 19: -1.91 -1.10 0.10; In 3: 0.61 -1.02 -1.97; O 143: -1.47 -0.53 -1.91; O 110: -0.80 -1.64 1.83; O 133: -0.39 -2.60 -0.73; O 136: 2.45 -0.91 -1.02; Ga 59: 1.23 2.29 1.05; O 154: -0.55 2.73 0.90; O 172: 1.47 1.10 2.39; O 150: 1.19 1.01 -2.62; O 139: 2.25 2.13 -0.40; Ga 33: 0.30 -3.07 1.29; O 149: -3.26 0.38 1.02; Ga 64: 3.24 0.80 -1.06; O 83: -1.31 2.58 -2.10; Ga 63: 0.42 2.66 -2.49; In 12: -2.48 2.30 1.64; O 93: 2.09 -3.04 0.82", "about_this_form": ["The film doesn't go back once this defect is undone, so its changes include a lasting rearrangement."], "O": "atom 139", "is": "the most changed O within 4 Å", "neighbours_(and_how_many_O_each_metal_has)": "Ga at 1.78 Å (4 O), Ga at 1.79 Å (4 O)", "from_the_defect_Å": 3.12, "in_the_perfect_film": "Ga at 1.84 Å (4 O), Ga at 1.87 Å (5 O), Ga at 1.91 Å (4 O)", "moved_from_there_Å": 0.3, "initial-state_shift_in_r²SCAN_eV": -0.51, "of_which_the_change_from_the_perfect_film_eV": -1.16, "absorption_in_the_perfect_film": {"cross-section_in_Mb_at_every_0.5_eV_from_528_eV": {"r²SCAN, whole hole": "0.00 0.00 0.00 0.00 0.00 0.00 0.00 0.00 0.01 0.05 0.13 0.26 0.48 0.78 1.13 1.48 1.58 1.35 1.12 1.00 0.85 0.75 0.65 0.61 0.58 0.57 0.56 0.50 0.42 0.37 0.33 0.32 0.32 0.32 0.33 0.33 0.34 0.35 0.36 0.37 0.37", "r²SCAN, half a hole": "0.00 0.00 0.00 0.00 0.00 0.00 0.00 0.01 0.03 0.07 0.13 0.21 0.32 0.47 0.69 1.00 1.32 1.49 1.53 1.34 1.23 1.10 0.93 0.83 0.81 0.83 0.78 0.66 0.58 0.50 0.44 0.42 0.40 0.40 0.39 0.39 0.40 0.40 0.44 0.44 0.39", "LAK, whole hole": "0.00 0.00 0.00 0.00 0.00 0.00 0.00 0.00 0.02 0.06 0.14 0.27 0.49 0.80 1.13 1.45 1.52 1.32 1.10 0.92 0.76 0.70 0.63 0.58 0.57 0.55 0.54 0.49 0.41 0.36 0.33 0.32 0.31 0.31 0.31 0.32 0.34 0.35 0.35 0.36 0.34"}, "peaks_in_eV_(and_Mb)": {"r²SCAN, whole hole": "535.9 (1.59)", "r²SCAN, half a hole": "536.8 (1.54), 547.3 (0.45)", "LAK, whole hole": "535.8 (1.53)"}, "edge_eV": {"r²SCAN, whole hole": 533.47, "r²SCAN, half a hole": 533.7, "LAK, whole hole": 533.43}, "mean_energy_eV": {"r²SCAN, whole hole": 538.91, "r²SCAN, half a hole": 539.46, "LAK, whole hole": 538.89}}, "absorption_with_the_defect": {"cross-section_in_Mb_at_every_0.5_eV_from_528_eV": {"r²SCAN, whole hole": "0.00 0.00 0.00 0.00 0.00 0.03 0.07 0.14 0.27 0.42 0.61 0.86 1.10 1.18 0.99 0.72 0.63 0.68 0.74 0.80 0.72 0.64 0.59 0.52 0.48 0.48 0.45 0.39 0.31 0.27 0.26 0.26 0.28 0.33 0.36 0.39 0.44 0.47 0.47 0.44 0.43", "r²SCAN, half a hole": "0.00 0.00 0.00 0.00 0.02 0.04 0.07 0.13 0.21 0.31 0.45 0.63 0.92 1.17 1.09 0.93 0.84 0.83 0.93 0.95 0.89 0.86 0.78 0.72 0.68 0.65 0.60 0.50 0.40 0.35 0.32 0.31 0.33 0.37 0.39 0.44 0.48 0.50 0.48 0.46 0.47", "LAK, whole hole": "0.00 0.00 0.00 0.00 0.01 0.05 0.09 0.16 0.30 0.44 0.64 0.88 1.07 1.10 0.92 0.71 0.67 0.68 0.70 0.74 0.67 0.62 0.58 0.51 0.47 0.46 0.42 0.36 0.30 0.27 0.28 0.28 0.29 0.33 0.35 0.38 0.43 0.44 0.43 0.41 0.42"}, "peaks_in_eV_(and_Mb)": {"r²SCAN, whole hole": "534.4 (1.19), 537.5 (0.80), 546.6 (0.47)", "r²SCAN, half a hole": "534.6 (1.18), 537.3 (0.96), 546.5 (0.50)", "LAK, whole hole": "534.3 (1.11), 537.4 (0.74), 546.5 (0.44)"}, "edge_eV": {"r²SCAN, whole hole": 531.93, "r²SCAN, half a hole": 532.22, "LAK, whole hole": 531.83}, "mean_energy_eV": {"r²SCAN, whole hole": 538.56, "r²SCAN, half a hole": 538.86, "LAK, whole hole": 538.48}}, "change_from_the_perfect_film_eV": {"edge": {"r²SCAN, whole hole": -1.54, "r²SCAN, half a hole": -1.49, "LAK, whole hole": -1.6}, "mean energy": {"r²SCAN, whole hole": -0.35, "r²SCAN, half a hole": -0.6, "LAK, whole hole": -0.41}}, "run_times": ["r²SCAN ground state, with core levels and field gradients, in VASP, 2 runs (179 to 180 atoms): 574 to 852 s each on 16 vCPUs (AMD EPYC, Intel Xeon).", "r²SCAN single point with a core hole, and its absorption at that density, in VASP, 2 runs (179 to 180 atoms): 2,376 to 2,648 s each on 16 vCPUs (Intel Xeon).", "r²SCAN single point with half a core hole, and its absorption at that density, in VASP, 2 runs (179 to 180 atoms): 2,689 to 2,734 s each on 16 vCPUs (AMD EPYC, Intel Xeon).", "LAK single point with a core hole, and its absorption at that density, in VASP, 2 runs (179 to 180 atoms): 2,236 to 2,644 s each on 16 vCPUs (Intel Xeon).", "LAK ground state, with core levels and field gradients, in VASP, 2 runs (179 to 180 atoms): 611 to 830 s each on 16 vCPUs (Intel Xeon)."]}